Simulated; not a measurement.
{"formula": "CaSc2Te4", "space_group": "Imma", "property": "orbital make-up of the electronic states", "method": {"name": "r²SCAN+rVV10, with Löwdin's projections of the states", "program": "our DFT code", "known_error": "In our tests on 61 crystals, our DFT code and VASP agreed within 0.05 eV on a centre and 1 point on a share nine times in ten, but another choice of orbitals often changes a share by 10 to 60% of itself, and typically moves a centre by 0.1 eV, or by 0.3 for an early metal's d and 0.7 for a metal's p."}, "notes": ["Our DFT code projects the states on free atoms' orbitals, made orthogonal by Löwdin's method, and our own script averages over energy, so counts and shares are approximate.", "A shell's centre is the mean energy of the middle 80% of its filled states, over all its element's atoms, and its marks are the means around their 10% and 90% points. Its count includes its share of the bonds, so a formally empty shell has one too.", "Energies are from the valence-band top, and states are counted down to −17 eV. A shell may have gaps between its marks, so its centre is a mean and needn't be a level. Weight in a distant band can pull a mark far out, and the centre too.", "The shares of the highest filled and the lowest empty state are means over any states that are degenerate with them. Those within 0.3 eV can differ, since a flatter band nearby can outweigh that state.", "The rest of the states lies in shells that aren't named, such as most elements' outer s, or in no orbital, as between the atoms. Most metals' empty p shells aren't projected on, so their neighbours' counts and shares take in part of that weight.", "The empty d shell of Ca is projected on for the shares, and not for the counts.", "The d shells of Ca and Sc are wide enough to take in part of the neighbours' states, so their weight in the filled states can be too high.", "These states are calculated without spin–orbit coupling, which would split Te 5p, and could mix or swap the make-up of the band edges.", "The remaining notes are on the crystal's structure and ground state.", "The ground state's two gaps alone don't show whether spin–orbit coupling has inverted the bands.", "With spin–orbit coupling a gap in r²SCAN+rVV10 is usually too narrow, unless the bands are inverted, so it needn't be nearer the real one than the gap without."], "caution": "The crystal's structure or ground state is in some doubt; see the notes after the results.", "structure": {"cell": {"a": 8.496, "b": 8.587, "c": 11.879}, "sites": [["Ca", "4a", 0, 0, 0], ["Sc", "4b", 0, 0, 0.5], ["Sc", "4c", 0.25, 0.25, 0.25], ["Te", "8h", 0, 0.0107, 0.2575], ["Te", "8i", 0.2361, 0.25, 0.5008]], "relaxed_in": "r²SCAN+rVV10", "starting_structure": "a calculated one from the Alexandria database"}, "values": {"filled_shells": {"Sc 3d": {"electrons_per_atom": 1.7, "centre_eV": null, "lower_mark_eV": null, "upper_mark_eV": -1.2}, "Te 5s": {"electrons_per_atom": 1.8, "centre_eV": -10.8, "lower_mark_eV": -11.4, "upper_mark_eV": -9.8}, "Te 5p": {"electrons_per_atom": 4.8, "centre_eV": -2.38, "lower_mark_eV": -3.8, "upper_mark_eV": -1.0}}, "shares_within_0.3_eV_of_the_valence_band_top_percent": {"Te 5p": 92, "Sc 3d": 5, "Ca 3d": 2, "the rest": 1}, "shares_within_0.3_eV_of_the_conduction_band_bottom_percent": {"Sc 3d": 75, "Ca 3d": 15, "Te 5p": 4, "the rest": 6}, "shares_of_the_highest_filled_state_percent": {"Te 5p": 99, "the rest": 1}, "shares_of_the_lowest_empty_state_percent": {"Sc 3d": 76, "Ca 3d": 18, "Te 5p": 1, "the rest": 5}}, "ground_state": {"method": "r²SCAN+rVV10", "program": "our DFT code", "energy_above_hull_meV_per_atom": 27, "magnetic_order": "none"}, "notes_on_the_results": {"notes": ["Part of Sc 3d lies far down, among the s bands, which pull its lower mark down to −6.8 eV, and can pull its centre too, which comes out at −2.35 eV, so neither is given as a value.", "The remaining notes are on the crystal's structure and ground state.", "In r²SCAN+rVV10, a gap as narrow as this crystal's is often half the real one, or less."]}, "run_times": {"this_property": ["Our DFT code, r²SCAN+rVV10 single point with density of states, 2 runs (14 atoms, 5×5×5 k-mesh, 9×9×9 k-mesh for the density of states): 49 to 62 s each on 16 vCPUs (AMD EPYC).", "Of these, the runs added for the analysis of the shells (methods run: r²SCAN+rVV10) used 13 vCPU-minutes.", "Of these, the runs added for the analysis of the band edges (methods run: r²SCAN+rVV10) used 17 vCPU-minutes.", "A calculation may also rest on runs that weren't added for it."]}}